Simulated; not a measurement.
{"formula": "MnCo", "space_group": "Cmmm", "property": "relaxed structure and formation energy", "method": {"name": "r²SCAN", "program": "dft", "known_error": "On magnetic metals in our tests, it missed measured formation enthalpies by 0.08 eV per atom and volumes by 2% on average. Its competing phases and elements may have used any of our builds. Put on one zero, their energies agreed within 0.13 meV per atom in nine of ten, but about one magnetic run in fifty ended in another state."}, "notes": ["A learned potential took the relaxation's first steps, and DFT finished it. No distortion of lower symmetry was looked for, except any that an order of spins or orbitals brings, so the crystal may be unstable against one.", "The hull is built from a list of measured and predicted phases of these elements, in the same method. Most of those were relaxed by a learned potential and then loosely by DFT, which in a few left the potential's cell as it was.", "In our tests the cohesive energies of 22 transition metals missed by 0.4 eV per atom on average, and a compound carries its elements' errors in proportion.", "The states at the Fermi level are averaged over about 0.1 eV.", "A label such as Mn1 counts that element's sites, in the structure's order.", "The formation energy is relative to antiferromagnetic δ-Mn (lower in r²SCAN than its usual form) and ferromagnetic fcc Co (lower in r²SCAN than its usual form).", "r²SCAN puts the magnetic metals Cr, Fe and Co too low in energy beside many of their compounds, so one that has been made can seem unstable, most of all where that element is among its competing phases. In our tests, the formation energies of CoSb, Co₂P, Zr₂Co, HfCo₂, FeGe, FeSi and Cr₃Si lay about 0.1 to 0.2 eV per atom above measured ones, but those of Pt's alloys with Cr or Fe (CrPt₃, FePt, FePt₃ and Fe₃Pt) lay about as far below.", "r²SCAN can give a metal moments that are too large, or that the real one lacks, and can choose the wrong order.", "r²SCAN's large moments on Mn made several metals' volumes over 5% too large in our tests."], "caution": "Some of these results are doubtful; see the notes after them.", "values": {"formation_energy_eV_per_atom": -0.108, "energy_above_hull_meV_per_atom": 81, "cohesive_energy_eV_per_atom": 4.09, "band_gap_eV": 0.0, "states_at_fermi_level_per_eV_per_atom": 0.71, "unenhanced_sommerfeld_coefficient_mJ_per_K2_per_mol_of_atoms": 1.67, "density_g_per_cm3": 7.98, "volume_Å3_per_atom": 11.85, "magnetic_order": "antiferromagnetic", "kind_of_order_is_decided_in_this_method": true, "net_moment_μB_per_formula_unit": 0.0, "dimensions_of_bonding": 3, "is_polar": false, "nearest_neighbours_Å": {"Co–Co": 2.43, "Mn–Co": 2.46}, "neighbours": {"Mn1": "8 Co (4 at 2.48 and 4 at 2.52 Å) and 6 Mn (4 at 2.82 and 2 at 2.92 Å)", "Mn2": "8 Co (2 at 2.46, 4 at 2.49 and 2 at 2.86 Å) and 6 Mn (2 at 2.56, 2 at 2.82 and 2 at 2.92 Å)", "Co1": "8 Mn (4 at 2.46 and 4 at 2.48 Å) and 6 Co (4 at 2.88 and 2 at 2.92 Å)", "Co2": "6 Co (2 at 2.43, 2 at 2.88 and 2 at 2.92 Å) and 8 Mn (4 at 2.49, 2 at 2.52 and 2 at 2.86 Å)"}, "lowest_mixture_of_other_formulas": [{"formula": "MnCo2", "space_group": "Cmmm", "share_of_atoms": 0.5, "formation_energy_eV_per_atom": -0.151, "structure_is_from": "our own calculations"}, {"formula": "Mn2Co", "space_group": "I4/mmm", "share_of_atoms": 0.5, "formation_energy_eV_per_atom": -0.227, "structure_is_from": "our own calculations"}], "energy_above_that_mixture_meV_per_atom": 81}, "structure": {"cell": {"a": 2.915, "b": 12.122, "c": 4.023}, "sites": [["Mn", "2a", 0, 0, 0], ["Mn", "4j", 0, 0.1631, 0.5], ["Co", "2c", 0.5, 0, 0.5], ["Co", "4i", 0, 0.3304, 0]], "relaxed_in": "r²SCAN", "before_relaxation": {"source": "a calculated one from the Alexandria database", "space_group": "Cmmm", "cell": {"a": 3.551, "b": 10.832, "c": 3.472}, "sites": [["Mn", "2a", 0, 0, 0], ["Mn", "4j", 0, 0.1623, 0.5], ["Co", "2c", 0.5, 0, 0.5], ["Co", "4i", 0, 0.3358, 0]]}}, "notes_on_the_results": {"notes": ["The crystal's relaxation moved far from the starting structure.", "Another structure of this formula, one from the Materials Project in space group Pm-3m, lies 10 meV per atom below the crystal. That structure has a formation energy of −0.118 eV per atom and 11.5 Å³ per atom, and is listed with 2 atoms in its primitive cell. On its own mesh of k-points, that structure's gap is zero in r²SCAN.", "Against the structure on which the magnetic orders were first compared, the lowest one's relaxation strains the crystal by up to 2.4% and shifts atoms by up to 0.07 Å."]}, "run_times": {"relaxation_and_ground_state": ["The learned potential PET-OMat, first guess at the structure, which DFT may not use (6 atoms): 11 s on 4 vCPUs (Intel Xeon).", "r²SCAN single point, 32 runs (spin-polarised): from 7 s (6 atoms, 480 k-points, light settings) to 54 s (12 atoms, 240 k-points, light settings) on 4 vCPUs (AMD EPYC), summing to 9.8 min.", "r²SCAN single point, 7 runs (spin-polarised): from 11 s (12 atoms, 240 k-points, light settings) to 17 s (24 atoms, 120 k-points, light settings) on 16 vCPUs (AMD EPYC), summing to 93 s.", "r²SCAN relaxation, 6 runs (spin-polarised): from 11 s (6 atoms, 560 k-points, 4 steps) to 35 s (6 atoms, 560 k-points, 19 steps) on 16 vCPUs (AMD EPYC), summing to 2.0 min.", "r²SCAN single point with band energies (12 atoms, 594 k-points, bands at 276 k-points, spin-polarised): 28 s on 16 vCPUs (AMD EPYC).", "Together these used 1.7 vCPU-hours."]}}